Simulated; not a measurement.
{"formula": "BiMnO3", "space_group": "Pnma", "property": "magnetocrystalline anisotropy and orbital moments", "method": {"name": "r²SCAN with spin–orbit coupling, by second variation with a local stand-in for r²SCAN's exchange–correlation kernel in the spins' response", "program": "dft", "known_error": "Our tests hardly cover such a crystal, and so don't give its error."}, "notes": ["Orbital moments are means over a site's atoms, within atomic spheres, in second variation, and positive where parallel to the atom's spin.", "The anisotropy field is 2K/M, the magnetic hardness is √(K/μ₀M²), and the bound on the energy product is for a coercivity as large as that field.", "With so heavy an element, second variation can be a third off a self-consistent result.", "The finest k-mesh has 512 points, with 137 empty bands and a smearing of 0.05 eV.", "The anisotropy is for 0 K, and includes the dipolar energy. We haven't tested the orbital moments against measurements.", "An element's sites are numbered as they come in the structure.", "The remaining notes are on the crystal's structure and ground state.", "The ground state's two gaps alone don't show whether spin–orbit coupling has inverted the bands.", "In our tests on oxides, the gap in r²SCAN with a U missed measured ones by 0.5 eV on average, and was about as often too wide as too narrow.", "r²SCAN+U can choose the wrong magnetic order, or give one to a crystal that really has none."], "caution": "Some of these results are doubtful; see the notes after them.", "structure": {"cell": {"a": 5.671, "b": 7.669, "c": 5.569}, "sites": [["Bi", "4c", 0.0389, 0.25, 0.4972], ["Mn", "4a", 0, 0, 0], ["O", "4c", 0.4715, 0.25, 0.6014], ["O", "8d", 0.2116, 0.5457, 0.6713]], "relaxed_in": "r²SCAN+U (U = 1.7 eV on Mn)", "starting_structure": "a calculated one from the Materials Project"}, "values": {"anisotropy_constant_MJ_per_m3": 0.49, "anisotropy_energy_meV_per_magnetic_atom": 0.19, "easy_axis": "c", "hard_axis": "a", "direction_is_clear_of_the_known_error": null, "anisotropy_field_T": 1.6, "magnetic_hardness_parameter": 1.02, "bound_on_the_energy_product_kJ_per_m3": 118, "spin_magnetisation_T": 0.77, "orbital_moments_μB": {"spins along c": {"Mn": -0.016, "O1": 0.001}, "spins along b": {"Mn": -0.013, "O1": -0.002}}}, "measured": ["Measured on BiMnO3 (monoclinic distorted perovskite, C2/c): saturation moment per atom 0.784 μB (magnetization).", "Measured on BiMnO3 (perovskite): saturation moment per atom 0.72 μB."], "ground_state": {"method": "r²SCAN+U", "program": "dft", "energy_above_hull_meV_per_atom": 32, "magnetic_order": "ferromagnetic"}, "notes_on_the_results": {"notes": ["These values may be far off, even in sign, since it is an insulator whose Mn has 4 of one spin's d orbitals, and none of the other's, over 80% full.", "Spin–orbit coupling is added to the collinear state by second variation. In r²SCAN the spin moments within atomic spheres are Mn 3.32, O2 0.05 μB. This calculation leaves out the U, so its moments and gap differ from the ground state's. Without spin–orbit coupling, and on a rough k-mesh, the gap is about 0.2 eV.", "The easiest direction comes out as c. Spins along b cost 0.187 meV per magnetic atom more, and along a, the hardest, 0.325. The barrier between the first two is K = 0.49 MJ/m³. In our tests on insulators semilocal functionals have missed by as much as this K, so which direction is easiest is in some doubt.", "In meV per magnetic atom, the energy along b less that along c is made of +0.187 from spin–orbit coupling in second variation and −0.001 from the dipolar fields of every atom's moment, an anion's too (without a sample's shape). Half the change in each element's spin–orbit energy is Bi −0.038, Mn +0.228, O −0.004. That splits what two elements cause together equally between them, and would add up to the first part if second order were exact.", "The remaining notes are on the crystal's structure and ground state.", "Another structure of this formula, one from the Materials Project in space group C2/c, lies 11 meV per atom below the crystal."]}, "run_times": {"this_property": ["r²SCAN single point with force-theorem magnetic anisotropy, 2 runs (20 atoms, 64 k-points, spin-polarised): 34 s and 64 s (512-point k-mesh for the non-self-consistent bands) on 16 vCPUs (AMD EPYC).", "pymatgen, Ewald sums of magnetic dipoles: 1 s on 4 vCPUs (Intel Xeon).", "Together these used 26 vCPU-minutes."]}}